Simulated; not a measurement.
{"formula": "C18H20B2F6MnN12Sb", "space_group": "P-1", "property": "orbital make-up of the electronic states", "method": {"name": "r²SCAN+rVV10, with Löwdin's projections of the states", "program": "our DFT code", "known_error": "In our tests on 61 crystals, our DFT code and VASP agreed within 0.05 eV on a centre and 1 point on a share nine times in ten, but another choice of orbitals often changes a share by 10 to 60% of itself, and typically moves a centre by 0.1 eV, or by 0.3 for an early metal's d and 0.7 for a metal's p."}, "notes": ["Our DFT code projects the states on free atoms' orbitals, made orthogonal by Löwdin's method, and our own script averages over energy, so counts and shares are approximate.", "A shell's centre is the mean energy of the middle 80% of its filled states, over all its element's atoms, and its marks are the means around their 10% and 90% points. Its count includes its share of the bonds, so a formally empty shell has one too.", "Energies are from the valence-band top, and states are counted down to −12 eV, or −17 for Sb 5s. A shell may have gaps between its marks, so its centre is a mean and needn't be a level. Weight in a distant band can pull a mark far out, and the centre too.", "The shares of the highest filled and the lowest empty state are means over any states that are degenerate with them. Those within 0.3 eV can differ, since a flatter band nearby can outweigh that state.", "The rest of the states lies in shells that aren't named, such as most elements' outer s, or in no orbital, as between the atoms. Most metals' empty p shells aren't projected on, so their neighbours' counts and shares take in part of that weight.", "These states are calculated without spin–orbit coupling, which would split Sb 5p.", "The remaining notes are on the crystal's structure and ground state.", "Without a U, the gap in r²SCAN+rVV10 of a compound with moments on an open d shell can be several times too narrow.", "r²SCAN+rVV10 can choose the wrong magnetic order, or give one to a crystal that really has none."], "caution": "The crystal's structure or ground state is in some doubt; see the notes after the results.", "values": {"filled_shells": {"Mn 3d": {"electrons_per_atom": 5.3, "centre_eV": -2.53, "lower_mark_eV": -5.9, "upper_mark_eV": 0.0}, "Sb 5s": {"electrons_per_atom": 0.6, "centre_eV": -10.64, "lower_mark_eV": -10.7, "upper_mark_eV": -10.5}, "Sb 5p": {"electrons_per_atom": 0.8, "centre_eV": -7.51, "lower_mark_eV": -7.7, "upper_mark_eV": -6.4}, "B 2p": {"electrons_per_atom": 1.8, "centre_eV": -5.85, "lower_mark_eV": -10.1, "upper_mark_eV": -3.9}, "C 2p": {"electrons_per_atom": 2.8, "centre_eV": -5.71, "lower_mark_eV": -10.5, "upper_mark_eV": -1.8}, "N 2p": {"electrons_per_atom": 3.4, "centre_eV": -6.17, "lower_mark_eV": -11.0, "upper_mark_eV": -2.0}, "H 1s": {"electrons_per_atom": 0.7, "centre_eV": -7.23, "lower_mark_eV": -10.9, "upper_mark_eV": -4.4}, "F 2p": {"electrons_per_atom": 5.6, "centre_eV": -5.39, "lower_mark_eV": -7.7, "upper_mark_eV": -4.4}}, "shares_within_0.3_eV_of_the_valence_band_top_percent": {"Mn 3d": 94, "C 2p": 2, "N 2p": 2, "the rest": 2}, "shares_within_0.3_eV_of_the_conduction_band_bottom_percent": {"Mn 3d": 71, "C 2p": 21, "N 2p": 5, "the rest": 2}, "shares_of_the_highest_filled_state_percent": {"Mn 3d": 94, "C 2p": 2, "N 2p": 2, "the rest": 2}, "shares_of_the_lowest_empty_state_percent": {"Mn 3d": 68, "C 2p": 24, "N 2p": 6, "the rest": 2}, "other_spins_edge_below_the_valence_band_top_eV": 1.16, "other_spins_edge_above_the_conduction_band_bottom_eV": 1.45, "top_and_bottom_have_opposite_spins": false}, "structure": {"cell": {"a": 7.385, "b": 8.658, "c": 9.874, "alpha": 99.71, "beta": 91.84, "gamma": 107.48}, "sites": [["Mn", "1a", 0, 0, 0], ["Sb", "1g", 0, 0.5, 0.5], ["B", "2i", 0.1395, 0.9076, 0.2664], ["C", "2i", 0.1498, 0.7108, 0.9141], ["C", "2i", 0.1966, 0.1326, 0.641], ["C", "2i", 0.2222, 0.6063, 0.9761], ["C", "2i", 0.2233, 0.6599, 0.1168], ["C", "2i", 0.3231, 0.2968, 0.1508], ["C", "2i", 0.3343, 0.0774, 0.8203], ["C", "2i", 0.3686, 0.1213, 0.692], ["C", "2i", 0.3996, 0.2, 0.3287], ["C", "2i", 0.4472, 0.3396, 0.2695], ["N", "2i", 0.0703, 0.0975, 0.7343], ["N", "2i", 0.1099, 0.8206, 0.0112], ["N", "2i", 0.1533, 0.0632, 0.8453], ["N", "2i", 0.1567, 0.7893, 0.1358], ["N", "2i", 0.2074, 0.142, 0.1393], ["N", "2i", 0.2554, 0.0831, 0.2494], ["H", "2i", 0.1226, 0.7125, 0.8066], ["H", "2i", 0.1554, 0.1651, 0.5465], ["H", "2i", 0.1929, 0.8733, 0.3696], ["H", "2i", 0.2623, 0.5039, 0.9231], ["H", "2i", 0.2639, 0.6151, 0.2049], ["H", "2i", 0.3108, 0.3663, 0.0723], ["H", "2i", 0.4289, 0.0559, 0.8955], ["H", "2i", 0.461, 0.1768, 0.4206], ["H", "2i", 0.4426, 0.5458, 0.6923], ["H", "2i", 0.5005, 0.1435, 0.6439], ["F", "2i", -0.0016, 0.2917, 0.4005], ["F", "2i", 0.0995, 0.4515, 0.6613], ["F", "2i", 0.251, 0.5963, 0.4532]], "relaxed_in": "r²SCAN+rVV10", "starting_structure": "a measured one from the Crystallography Open Database"}, "ground_state": {"method": "r²SCAN+rVV10", "program": "our DFT code", "energy_above_hull_meV_per_atom": 276, "magnetic_order": "ferromagnetic", "kind_of_order_is_decided_in_this_method": false}, "notes_on_the_results": {"notes": ["What a shell has below the lowest energy that is counted, as in the 2s bands of N, O and F, is left out, so its count can be short. That limit may run through a band here, so the marks and centres of B 2p, C 2p, N 2p and H 1s may depend on it.", "The remaining notes are on the crystal's structure and ground state.", "Its volume ends 5% smaller than in the measured structure from which it began. The calculation leaves out thermal and zero-point expansion.", "The magnetic order is undecided, since the lowest states are too close to rank with confidence. The spins lie 7.4 Å or more apart and hardly couple, so they would be paramagnetic at all but the lowest temperatures.", "The gap depends on the order: in r²SCAN+rVV10 and on the same k-points, another state, with opposed spins and no net moment, has a gap that is 0.09 eV wider."]}, "run_times": {"this_property": ["Our DFT code, r²SCAN+rVV10 single point with density of states (60 atoms, 36 k-points, 336-point k-mesh for the density of states, spin-polarised): 28 min on 16 vCPUs (Intel Xeon)."]}}